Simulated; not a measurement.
{"step": "H in the O vacancy + H on a nearby anion → the vacancy + H₂, in a cell of charge +2", "site": "a vacancy of O", "place": "2.4 Å into the amorphous In₂O₃ from interface 1, amorphous In₂O₃ under amorphous HfO₂", "stack": "amorphous HfO₂ on amorphous In₂O₃", "series": ["the reactions of one O vacancy (at O130, a vacancy of O) in a stack of amorphous HfO₂ on amorphous In₂O₃, by the reagent", "the step H in the O vacancy + H on a nearby anion → the vacancy + H₂, in a cell of charge +2, at the O vacancy of amorphous In₂O₃ in a stack of amorphous HfO₂ on amorphous In₂O₃, by its depth at interface 1, amorphous In₂O₃ under amorphous HfO₂"], "model": "The clean cell has 250 atoms and is 11.0 × 11.0 Å in the plane. It repeats 14 Å of amorphous In₂O₃ and 12 Å of amorphous HfO₂, with no vacuum. The periodic stack has 14 Å of amorphous In₂O₃ and 12 Å of amorphous HfO₂, with two abrupt interfaces and no hydrogen. Both glasses were melted and quenched together, with walls to keep their cations from mixing, on the learned potential NEP89, and then annealed on the learned potential PET-MAD, while a restraint kept the layers from polarising along the normal. This one was chosen from 8 that r²SCAN relaxed, by their energies, gaps, built-in fields and odd coordinations. r²SCAN aged it by keeping whichever of 420 local disturbances lowered it without ordering the glass further, and relaxed its atoms and its period at a fixed area. It is one model of many possible local structures.", "method": "Plane-wave PAW DFT in our DFT code, with waves that fade out about a cutoff of 510 eV and end at 561, the one k-point (¼, ¼, ¼) and 0.01 eV of Gaussian smearing. A model of springs sketched routes for this step, with its possible partners and the sides from which they meet. A learned potential followed those, and proposed 3 routes. The meta-GGA r²SCAN took a single point at each one's top, and relaxed the ends of each, with all atoms free in a fixed lattice. It ran a climbing-image nudged elastic band of five inner images on 2 of them, and the one with about the lowest top is given, with a preference for the named bonds and for low ends. That path dipped under an end, so it was run again from the dip. The screened hybrid HSE06 then relaxed that route's ends and band again. The values in the double range-separated hybrid HISS are single points on HSE06's structures. A charge's periodic images are removed by this study's own solution of Komsa and Pasquarello's model for layered dielectrics. A band edge is the bulk's in the same functional, lined up by the potential in its layer. Every functional's start, top and end were solved with a search for lower electronic states. This is one step at one site of one model, and another mechanism can be lower. The energies have no vibrations, tunnelling or temperature.", "known_errors": "Against 10 measured activation energies of H₂'s reaction with dangling bonds and of the H's loss, with zero-point terms, HSE06 was 0.35 eV off on average (16% of their size). That missed our marks, but beat predicting no change between like cases. The others' mean misses were: HISS 0.36 eV (17%), r²SCAN 0.39 eV (18%). At the Si and Ge of a channel, its barriers counted from H₂ in the gas were on average 0.33 eV too low (21%), and its energies to free an H atom 0.48 eV too high (18%). Some of the measured barriers count from H₂ dissolved in the oxide, which could move that first error by 0.1 eV (6%) either way. Those are all in Si, SiGe, SiC or SiO₂, and no other material's, passivant's or step's energy was checked. In 162 cases drawn at random, a wider search from another seed found a top over 0.1 eV lower in r²SCAN for 11, by up to 1.05 eV (65% of its barrier). In 124 cases, VASP's r²SCAN barrier on the same structures differed by 0.01 eV on average (0.9%).", "notes": ["In HSE06 the program warned that an end may lie above its minimum, which would make the barrier from it too low.", "In HSE06 and r²SCAN an atom over 5 Å away moves by over 0.4 Å between the ends, so the energies may include a change in the stack itself.", "In r²SCAN another route's start, with the reactants placed otherwise, lies 0.21 eV under this one's, so the barrier from there is that much higher.", "The two paths differ in whether In13–O90, In27–O71, O129–Hf131, Hf169–O183, In51–O61, Hf138–O227, In13–O174, In37–O71, In42–O81 and In51–O83 change, so some of the functionals' spread may come from that."], "conventions": "The reaction energy is the end's less the start's. Each is this route's own local minimum, with the reactants or the products side by side, and their lowest form can lie well under it. Atoms keep their numbers in the clean stack, but for added ones and the site's own H, which follow those, and z runs across the layers. Each near atom is given in one periodic image, so a bond may cross the cell's edge. An IAO charge is an atom's charge in our DFT code's intrinsic atomic orbitals. This thin cell's gap is wider than the bulk's, so it can hold a carrier on atoms that it would leave in a thick layer.", "bonds_in_HSE06": {"broken": ["In2–O79", "In12–H251", "In13–O90", "In16–O184", "In21–H251", "In23–O78", "In27–O71", "In44–O111", "In44–O117", "O112–H252", "O129–Hf131", "Hf169–O183"], "formed": ["In2–O216", "In13–O174", "In20–O117", "In23–O96", "In23–O111", "In37–O71", "In44–O112", "In44–O239", "Hf138–O184", "H251–H252"]}, "barrier_eV": {"HSE06": 1.32, "HISS": 1.45, "r²SCAN": 1.13}, "reverse_barrier_eV": {"HSE06": 0.26, "HISS": 0.42, "r²SCAN": 0.19}, "reaction_energy_eV": {"HSE06": 1.06, "HISS": 1.04, "r²SCAN": 0.94}, "agreement_of_the_functionals": {"spread_of_the_barrier": "0.32 eV, or 24% of HSE06's barrier", "all_give_the_reaction_energy_one_sign": true}, "paths": {"HSE06": {"distance_along_it_angstrom": [0.0, 0.94, 1.97, 3.0, 4.0, 5.11, 6.24], "uncorrected_energy_eV": [0.0, -0.01, 0.26, 1.02, 1.32, 1.13, 1.05], "lengths_angstrom": {"In2–O79": [2.31, 2.31, 2.31, 2.3, 2.36, 2.6, 2.88], "In2–O216": [3.0, 2.98, 3.07, 3.06, 2.97, 2.58, 2.35], "In12–H251": [2.03, 2.03, 2.23, 2.41, 2.4, 2.43, 2.45], "In13–O90": [2.28, 2.85, 2.86, 2.88, 2.91, 2.93, 2.93], "In13–O174": [2.89, 2.26, 2.26, 2.26, 2.24, 2.24, 2.24], "In16–O184": [2.27, 2.28, 2.31, 2.29, 2.27, 2.33, 2.81], "In20–O117": [3.2, 3.19, 3.15, 3.1, 2.95, 2.75, 2.46], "In21–H251": [2.02, 2.02, 2.04, 2.26, 2.31, 2.4, 2.44], "In23–O78": [2.13, 2.14, 2.14, 2.15, 2.25, 2.53, 3.09], "In23–O96": [3.21, 3.2, 3.15, 3.05, 2.85, 2.77, 2.47], "In23–O111": [3.07, 3.02, 3.03, 3.01, 2.85, 2.55, 2.28], "In27–O71": [2.33, 2.35, 2.94, 2.98, 3.02, 3.06, 3.1], "In29–H251": [2.97, 3.01, 2.88, 2.58, 2.55, 2.56, 2.55], "In37–O71": [3.09, 3.09, 2.48, 2.45, 2.43, 2.41, 2.33], "In44–O111": [2.07, 2.08, 2.08, 2.1, 2.22, 3.0, 3.22], "In44–O112": [3.43, 3.42, 3.33, 3.3, 2.55, 2.13, 2.09], "In44–O117": [2.17, 2.18, 2.17, 2.18, 2.68, 3.4, 3.46], "In44–O239": [3.7, 3.62, 3.61, 3.43, 2.67, 2.16, 2.12], "In44–H251": [2.58, 2.5, 2.66, 3.2, 3.21, 3.35, 3.35], "O112–H252": [0.97, 0.97, 1.01, 1.86, 1.99, 2.23, 2.34], "O129–Hf131": [2.38, 2.83, 2.94, 2.94, 2.93, 2.97, 3.01], "Hf138–O184": [2.94, 2.92, 2.92, 2.93, 2.95, 2.87, 2.37], "Hf169–O183": [2.39, 2.73, 2.89, 2.9, 2.92, 2.94, 2.97], "H251–H252": [1.87, 1.88, 1.34, 0.77, 0.76, 0.76, 0.76]}}, "r²SCAN": {"distance_along_it_angstrom": [0.0, 0.86, 1.69, 2.68, 3.56, 4.58, 5.58], "uncorrected_energy_eV": [0.0, 0.35, 0.93, 1.11, 1.04, 0.97, 0.94], "lengths_angstrom": {"In2–O79": [2.31, 2.31, 2.31, 2.34, 2.47, 2.64, 2.64], "In2–O216": [3.08, 3.07, 3.05, 2.94, 2.67, 2.45, 2.45], "In12–H251": [2.0, 2.24, 2.38, 2.39, 2.39, 2.43, 2.46], "In16–O184": [2.29, 2.28, 2.27, 2.26, 2.29, 2.49, 2.7], "In20–O117": [3.07, 3.07, 3.03, 2.84, 2.61, 2.39, 2.34], "In21–H251": [2.0, 2.06, 2.24, 2.32, 2.39, 2.43, 2.43], "In23–O78": [2.15, 2.15, 2.16, 2.27, 2.55, 2.99, 3.09], "In23–O96": [3.16, 3.05, 2.92, 2.65, 2.51, 2.35, 2.29], "In23–O111": [3.07, 3.06, 3.03, 2.86, 2.59, 2.38, 2.43], "In29–H251": [2.94, 2.8, 2.6, 2.55, 2.57, 2.56, 2.54], "In42–O81": [2.73, 2.75, 2.77, 2.8, 2.77, 2.6, 2.41], "In44–O111": [2.07, 2.08, 2.11, 2.24, 2.69, 3.2, 3.41], "In44–O112": [3.3, 3.19, 3.14, 2.47, 2.16, 2.09, 2.08], "In44–O117": [2.17, 2.17, 2.19, 2.56, 3.11, 3.35, 3.41], "In44–O239": [3.83, 3.67, 3.43, 2.71, 2.26, 2.14, 2.12], "In44–H251": [2.64, 2.77, 3.1, 3.21, 3.31, 3.34, 3.32], "In51–O61": [2.29, 2.29, 2.28, 2.25, 2.28, 2.53, 3.06], "In51–O83": [3.0, 2.98, 2.96, 2.97, 2.93, 2.67, 2.34], "O112–H252": [0.97, 1.04, 1.77, 1.97, 2.15, 2.29, 2.37], "Hf138–O184": [2.91, 2.93, 2.94, 2.94, 2.88, 2.6, 2.39], "Hf138–O227": [2.41, 2.41, 2.42, 2.44, 2.48, 2.68, 2.93], "H251–H252": [1.94, 1.26, 0.78, 0.76, 0.76, 0.76, 0.76]}}}, "hydrogen's_vibrations_in_r²SCAN": {"moving_atoms_with_all_others_held": ["H251", "H252"], "harmonic_modes_per_cm": {"start": [575, 690, 813, 1110, 1195, 3543], "top": [285, 532, 723, 809, 939, 3964], "end": [432, 555, 655, 715, 752, 4111]}, "note": "The top's unstable mode needs atoms that are held here, so it isn't among these, and the top's zero-point term keeps a mode too many.", "zero_point_energy_to_add_eV": {"barrier": {"H": -0.042, "D": -0.03}, "reverse_barrier": {"H": 0.002, "D": 0.001}, "reaction_energy": {"H": -0.044, "D": -0.031}}}, "rates": {"about": "Estimates as (kT/h) exp(−barrier/kT), with any zero-point term above, and with no entropy or tunnelling. They are for atoms that already lie as at that end, so the supply of a reactant isn't in them. A barrier under 0.15 eV has none, nor has a path with no top between its ends, or an end that is held or that lies over a dip. The isotope ratio is from the harmonic partition functions of the modes above. An error of 0.1 eV is a factor of 18 at 125 °C, and of 6 at 400 °C.", "forward at 125 °C": {"log10_per_second": {"HSE06": -3.3, "HISS": -4.9, "r²SCAN": -0.9}, "spread_in_decades": 4.0, "rate_over_that_with_D_for_every_moving_H": 1.2}, "forward at 400 °C": {"log10_per_second": {"HSE06": 3.6, "HISS": 2.6, "r²SCAN": 5.0}, "spread_in_decades": 2.4, "rate_over_that_with_D_for_every_moving_H": 1.0}, "reverse at 125 °C": {"log10_per_second": {"HSE06": 9.6, "HISS": 7.6, "r²SCAN": 10.5}, "spread_in_decades": 2.9, "rate_over_that_with_D_for_every_moving_H": 1.0}, "reverse at 400 °C": {"log10_per_second": {"HSE06": 11.2, "HISS": 10.0, "r²SCAN": 11.7}, "spread_in_decades": 1.7, "rate_over_that_with_D_for_every_moving_H": 1.0}}, "electrons_in_HSE06": {"gap of amorphous In₂O₃, eV": 2.04, "start": {"iao_charges": {"H251": -0.26, "H252": 0.38, "In44": 1.2, "In21": 1.13, "In12": 1.16, "In29": 1.24, "O112": -0.72}, "localised orbitals over the valence edge of amorphous In₂O₃": [{"eV": -0.24, "spin": "both", "filling": 1.0, "largest_shares": {"H251": 0.22, "O220": 0.1, "O190": 0.1, "O87": 0.05}}]}, "top": {"iao_charges": {"H251": 0.02, "H252": 0.07, "In44": 1.23, "In21": 1.19, "In12": 1.2, "In29": 1.21, "O112": -0.83}}, "end": {"iao_charges": {"H251": 0.1, "H252": -0.01, "In44": 1.21, "In21": 1.18, "In12": 1.2, "In29": 1.23, "O112": -0.81}}}, "ends_in_HSE06": {"start": [{"atom": "H251", "bonds_angstrom": {"In21": 2.025, "In12": 2.026}, "bond_angles_degrees": [111.3]}, {"atom": "H252", "bonds_angstrom": {"O112": 0.967}}, {"atom": "In44", "bonds_angstrom": {"O104": 1.987, "O96": 2.039, "O111": 2.071, "O117": 2.168}, "bond_angles_degrees": [87.9, 96.1, 100.6, 105.2, 129.0, 131.8]}, {"atom": "In21", "bonds_angstrom": {"H251": 2.025, "O220": 2.091, "O89": 2.12, "O104": 2.153, "O225": 2.163}}, {"atom": "In12", "bonds_angstrom": {"H251": 2.026, "O107": 2.052, "O111": 2.11, "O220": 2.242, "O87": 2.27, "O61": 2.306}}, {"atom": "In29", "bonds_angstrom": {"O250": 2.065, "O102": 2.098, "O112": 2.199, "O87": 2.258, "O91": 2.291}}, {"atom": "O112", "bonds_angstrom": {"H252": 0.967, "In18": 2.118, "In29": 2.199, "In8": 2.371}, "bond_angles_degrees": [93.4, 94.8, 106.6, 109.7, 113.6, 133.2]}], "end": [{"atom": "H251", "bonds_angstrom": {"H252": 0.759}}, {"atom": "H252", "bonds_angstrom": {"H251": 0.759}}, {"atom": "In44", "bonds_angstrom": {"O104": 1.968, "O96": 2.061, "O112": 2.089, "O239": 2.12}, "bond_angles_degrees": [84.6, 89.7, 91.8, 113.1, 128.1, 134.8]}, {"atom": "In21", "bonds_angstrom": {"O225": 2.065, "O220": 2.071, "O89": 2.124, "O104": 2.143, "O113": 2.347}}, {"atom": "In12", "bonds_angstrom": {"O107": 2.043, "O111": 2.062, "O61": 2.164, "O220": 2.198, "O87": 2.267}}, {"atom": "In29", "bonds_angstrom": {"O250": 2.084, "O102": 2.096, "O112": 2.154, "O91": 2.292, "O87": 2.292}}, {"atom": "O112", "bonds_angstrom": {"In44": 2.089, "In18": 2.098, "In29": 2.154}, "bond_angles_degrees": [92.7, 124.1, 137.4]}]}, "near_atoms_in_HSE06_angstrom": {"start": {"H252": [0.57, -1.16, -0.57], "H251": [-0.36, 0.45, -0.4], "O112": [1.53, -1.24, -0.55], "In29": [2.23, 0.13, 1.03], "In21": [-2.3, -0.03, -0.1], "O89": [-1.58, -1.62, 1.11], "In44": [-0.57, 0.05, -2.93], "O87": [2.0, 1.63, -0.64], "In12": [-0.12, 2.45, -0.6], "O250": [0.93, 0.59, 2.57], "O104": [-1.93, -1.03, -1.97], "O220": [-2.31, 2.0, -0.58], "O113": [-1.88, 0.75, 2.26], "Hf142": [-0.58, -0.97, 2.84], "O111": [-0.04, 2.03, -2.67], "O116": [1.18, -1.93, 2.14], "In18": [2.09, -3.0, 0.48], "O107": [-0.15, 3.37, 1.23], "O96": [1.39, -0.33, -3.38], "In15": [2.35, 1.56, -2.84], "O239": [0.79, -3.36, -2.42], "In8": [2.48, -1.97, -2.6], "Hf139": [-1.51, 2.8, 2.79], "O102": [3.68, 1.55, 1.55], "O91": [3.99, -1.34, 0.95], "O225": [-4.33, -0.67, -0.48], "In47": [3.68, 2.88, -0.11], "O61": [0.59, 4.44, -1.53], "O57": [4.22, -0.94, -1.94], "In20": [-3.25, -1.91, -3.32], "O117": [-1.55, 0.32, -4.85], "O115": [3.3, -3.56, -1.21], "O126": [-4.48, -1.29, 2.31], "In51": [-0.1, 3.94, -3.61], "In17": [5.42, 0.21, 1.04], "In23": [0.14, 1.52, -5.69], "O174": [2.79, 3.97, 2.87], "O90": [-5.1, -3.57, 0.79], "O79": [3.59, -2.28, -4.48], "O183": [1.89, 3.09, 5.78], "In2": [2.33, -1.72, -6.33], "In13": [4.5, -5.3, 1.31], "O129": [4.16, 4.27, 5.1], "O78": [1.29, 2.2, -7.36], "O71": [-2.19, -2.83, -7.31], "In37": [0.52, -4.3, -7.4], "In27": [-4.19, -1.64, -7.33], "Hf131": [5.12, -4.58, 5.49], "Hf169": [3.97, 3.33, 6.93], "O216": [2.48, -0.56, -9.1], "In16": [1.44, 3.83, -8.61], "O184": [0.65, 2.25, -10.05], "Hf138": [-0.61, 0.26, -11.82]}, "top, those over 0.1 Å from the start": {"H252": [0.0, 0.0, 0.0], "H251": [-0.27, 0.53, 0.48], "O112": [1.49, -1.12, -0.69], "In21": [-2.44, -0.07, 0.01], "In44": [-0.13, -0.49, -2.56], "In12": [-0.08, 2.59, -0.73], "O104": [-1.89, -1.02, -1.83], "O220": [-2.18, 1.91, -0.56], "O111": [0.06, 1.72, -2.61], "In18": [2.02, -2.87, 0.37], "O107": [-0.24, 3.42, 1.12], "O96": [1.58, -0.35, -3.59], "O239": [0.62, -3.05, -2.51], "In8": [2.6, -1.96, -2.61], "O61": [0.62, 4.42, -1.64], "O57": [4.34, -0.99, -1.96], "In20": [-3.13, -1.86, -3.32], "O117": [-1.52, 0.15, -4.76], "O126": [-4.53, -1.17, 2.35], "In51": [0.01, 3.9, -3.68], "In23": [0.18, 1.33, -5.43], "O174": [2.8, 4.09, 2.78], "O90": [-4.96, -3.45, 0.81], "O79": [3.72, -2.26, -4.5], "O183": [1.55, 3.08, 5.72], "In13": [4.16, -5.48, 1.7], "O129": [3.99, 3.88, 5.04], "O78": [1.16, 2.22, -7.24], "O71": [-1.69, -3.06, -7.36], "In37": [0.42, -4.25, -7.45], "In27": [-4.33, -1.59, -7.3], "Hf131": [5.16, -4.46, 5.48], "Hf169": [4.15, 3.32, 7.02]}, "end, those over 0.1 Å from the start": {"H252": [-0.08, 0.4, 0.05], "H251": [-0.23, 0.72, 0.72], "In21": [-2.46, 0.01, 0.03], "In44": [0.02, -1.15, -2.04], "In12": [-0.12, 2.64, -0.79], "O250": [0.86, 0.53, 2.51], "O104": [-1.92, -1.0, -1.79], "O220": [-2.21, 1.98, -0.57], "O113": [-1.95, 0.78, 2.18], "O111": [0.02, 1.98, -2.74], "In18": [2.14, -2.93, 0.42], "O107": [-0.24, 3.44, 1.09], "O239": [0.66, -3.14, -2.45], "In8": [2.76, -1.94, -2.65], "O61": [0.7, 4.47, -1.61], "O57": [4.31, -0.93, -1.76], "In20": [-3.06, -1.71, -3.42], "O117": [-1.84, -0.01, -4.72], "O126": [-4.49, -1.16, 2.34], "In51": [-0.01, 3.92, -3.77], "In23": [0.02, 1.09, -4.84], "O174": [2.84, 4.1, 2.78], "O90": [-4.92, -3.44, 0.81], "O79": [3.82, -2.3, -4.41], "O183": [1.54, 3.09, 5.71], "In2": [2.19, -1.58, -6.67], "In13": [4.22, -5.5, 1.71], "O129": [4.0, 3.85, 5.04], "O78": [1.2, 2.34, -7.41], "O71": [-1.68, -3.15, -7.35], "In37": [0.36, -4.27, -7.44], "In27": [-4.39, -1.64, -7.31], "Hf131": [5.18, -4.42, 5.49], "Hf169": [4.19, 3.34, 7.03], "O216": [2.24, -0.58, -8.79], "In16": [1.54, 3.96, -8.57], "O184": [0.47, 2.0, -10.28], "Hf138": [-0.5, 0.33, -11.65]}}, "other_routes_in_r²SCAN": ["Its top lies 0.07 eV over the given one's."], "run_times": ["r²SCAN relaxation in our DFT code (250 atoms): 114 s on 16 vCPUs (AMD EPYC).", "r²SCAN single point with a search for lower states in our DFT code, 4 runs (250 to 251 atoms): 163 to 360 s each on 32 vCPUs (AMD EPYC, Intel Xeon).", "sketches of the reaction's routes from a model of springs: 6 s on 2 vCPUs (AMD EPYC).", "searches for saddles and their ends with a learned potential, and not DFT (251 atoms): 33 s on one shared H100.", "r²SCAN single point in our DFT code, 3 runs (251 atoms): 62 to 137 s each on 16 vCPUs (AMD EPYC, Intel Xeon).", "r²SCAN relaxation of a reaction's end in our DFT code, 8 runs (251 atoms): 211 to 391 s each on 16 vCPUs (AMD EPYC, Intel Xeon).", "r²SCAN elastic band in our DFT code, 3 runs (251 atoms): 908 to 2,052 s each on 32 vCPUs (AMD EPYC, Intel Xeon).", "HSE06 relaxation in our DFT code (250 atoms): 29 s on one H200.", "HSE06 single point with a search for lower states in our DFT code, 4 runs (250 to 251 atoms): 55 to 61 s each on one H200.", "HSE06 relaxation of a reaction's end in our DFT code, 2 runs (251 atoms): 19 to 22 s each on one H200.", "HSE06 elastic band in our DFT code (251 atoms): 160 s on one H200.", "HISS single point with a search for lower states in our DFT code, 4 runs (250 to 251 atoms): 73 to 94 s each on one H200.", "r²SCAN displacements of hydrogen in our DFT code, 3 runs (251 atoms): 461 to 912 s each on 16 vCPUs (AMD EPYC, Intel Xeon)."]}